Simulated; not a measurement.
{"formula": "SrRh2B2", "space_group": "Fddd", "property": "electric field gradients and quadrupole couplings", "method": {"name": "r²SCAN", "program": "dft", "known_error": "In our tests on 74 crystals, 83 quadrupole couplings of various elements lay typically 10% from the measured ones, and within 25% four times in five, though small ones can be far off."}, "notes": ["The gradients are for atoms at rest. Vzz is the tensor's principal value of largest size. A coupling is the size of eQVzz/h, for the isotope's tabulated quadrupole moment Q (Stone, IAEA, INDC(NDS)-0833, 2021)."], "caution": "Some of these results are doubtful; see the notes after them.", "structure": {"origin_choice": 2, "cell": {"a": 6.034, "b": 9.396, "c": 10.639}, "sites": [["Sr", "8a", 0.125, 0.125, 0.125], ["Rh", "16g", 0.125, 0.125, 0.4943], ["B", "16f", 0.125, 0.4532, 0.125]], "relaxed_in": "r²SCAN", "starting_structure": "a measured one from the Crystallography Open Database"}, "values": {"sites": {"Sr": {"Vzz_1e21_V_per_m2": 5.43, "asymmetry": 0.48, "isotope": "87Sr", "quadrupole_coupling_size_MHz": 40.0, "highest_NQR_line_MHz": 6.55}, "Rh": {"Vzz_1e21_V_per_m2": 9.55, "asymmetry": 0.24}, "B": {"Vzz_1e21_V_per_m2": 1.04, "asymmetry": 0.96, "Vzz_axis": "at 84° to its shortest bond (to Rh)", "isotope": "11B", "quadrupole_coupling_size_MHz": 1.02, "highest_NQR_line_MHz": 0.584}}}, "ground_state": {"method": "r²SCAN", "program": "dft", "energy_above_hull_meV_per_atom": 0, "magnetic_order": "none"}, "notes_on_the_results": {"notes": ["By Löwdin's projections, B's p orbital along the axis of Vzz holds 0.74 electrons, and the two across it 0.84 each on average. These counts move charge from anions to cations, so they compare only between sites with like neighbours, and to about 0.03 electron. So small an imbalance says little about the gradient.", "At Sr and Rh, a coarser mesh of k-points may change the gradient by up to a quarter, or by 0.04 × 10²¹ V/m² where it is small.", "Where the asymmetry is near 1, Vzz's sign and axis say little.", "The remaining notes are on the crystal's structure and ground state.", "Learned potentials relaxed some other structures of this formula and put them higher, and DFT didn't calculate them, so one may still be lower."]}, "run_times": {"this_property": ["r²SCAN single point with electric field gradients, 2 runs (10 atoms): 7 s (1,296 k-points) and 20 s (2,880 k-points) on 16 vCPUs.", "r²SCAN single point (10 atoms, 576 k-points): 25 s on 4 vCPUs (Intel Xeon).", "Together these used 8.9 vCPU-minutes."]}}